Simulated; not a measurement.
{"formula": "Bi2CrO6", "space_group": "Aea2", "property": "relaxed structure and formation energy", "method": {"name": "r²SCAN", "program": "dft", "known_error": "On oxides and halides in our tests, it missed measured formation enthalpies by 0.07 eV per atom and volumes by 1% on average. Its competing phases and elements may have used any of our builds. Put on one zero, their energies agreed within 0.13 meV per atom in nine of ten, but about one magnetic run in fifty ended in another state."}, "notes": ["The values with spin–orbit coupling rest on a further run, with no atom moved. All the others leave it out. In our tests on four compounds of Pb, formation energies lay 0.12 eV per atom below measured enthalpies on average without the coupling, and 0.03 below with it.", "The hull is built from a list of measured and predicted phases of these elements, in the same method. Most of those were relaxed by a learned potential and then loosely by DFT, which in a few left the potential's cell as it was.", "In our tests the cohesive energies of 22 transition metals missed by 0.4 eV per atom on average, and a compound carries its elements' errors in proportion.", "Without spin–orbit coupling, which lowers free atoms of Tl, Pb, Bi and Po, the cohesive energy is too high.", "A label such as O1 counts that element's sites, in the structure's order.", "Our list of phases has no other structure of this formula, so none was compared.", "The gap in r²SCAN is typically 20 to 30% too narrow, by our tests."], "values": {"formation_energy_eV_per_atom": -1.564, "energy_above_hull_meV_per_atom": 24, "cohesive_energy_eV_per_atom": 4.35, "band_gap_eV": 1.84, "gap_is_direct": false, "least_direct_gap_eV": 1.95, "density_g_per_cm3": 7.55, "volume_Å3_per_atom": 13.84, "magnetic_order": "none", "formation_energy_with_spin_orbit_eV_per_atom": -1.452, "band_gap_with_spin_orbit_eV": 1.76, "least_direct_gap_with_spin_orbit_eV": 1.89, "dimensions_of_bonding": 3, "is_polar": true, "nearest_neighbours_Å": {"Cr–O": 1.63, "Bi–O": 2.28}, "neighbours": {"Bi": "8 O at 2.28 to 2.80 Å", "Cr": "4 O (2 at 1.63 and 2 at 1.67 Å) [CrO₄ tetrahedron, angles 102 to 117°]", "O1": "1 Cr at 1.67 Å and 2 Bi at 2.49 and 2.58 Å", "O2": "1 Cr at 1.63 Å and 2 Bi at 2.73 and 2.80 Å", "O3": "4 Bi (2 at 2.28, 1 at 2.34 and 1 at 2.61 Å)"}, "shortest_distances_of_other_pairs_Å": {"Bi–Bi": 3.76, "Bi–Cr": 3.78}, "lowest_mixture_of_other_formulas": [{"formula": "Bi6Cr2O15", "space_group": "Ccc2", "share_of_atoms": 0.767, "formation_energy_eV_per_atom": -1.559, "structure_is_from": "the Materials Project"}, {"formula": "Bi2Cr4O15", "space_group": "P-1", "share_of_atoms": 0.233, "formation_energy_eV_per_atom": -1.683}], "energy_above_that_mixture_meV_per_atom": 24}, "measured": ["Measured on Bi2CrO6 (phase not stated): band gap 2.05 eV."], "structure": {"cell": {"a": 5.766, "b": 15.079, "c": 5.73}, "sites": [["Bi", "8b", 0.0161, 0.1693, 0], ["Cr", "4a", 0, 0, 0.5092], ["O", "8b", 0.1426, 0.0769, 0.6622], ["O", "8b", 0.1708, 0.4399, 0.8475], ["O", "8b", 0.2296, 0.248, 0.2776]], "relaxed_in": "r²SCAN", "before_relaxation": {"source": "a guess, made by putting other elements into another crystal's structure, and relaxing or resizing it with learned potentials", "space_group": "Aea2", "cell": {"a": 5.7, "b": 15.035, "c": 5.71}, "sites": [["Bi", "8b", 0.0121, 0.169, 0], ["Cr", "4a", 0, 0, 0.4967], ["O", "8b", 0.1419, 0.0793, 0.6464], ["O", "8b", 0.1753, 0.4403, 0.8307], ["O", "8b", 0.2335, 0.2494, 0.2656]]}}, "notes_on_the_results": {"notes": ["DFT reaches this structure both by itself and after a learned potential has taken the relaxation's first steps. No distortion of lower symmetry was looked for, except any that an order of spins or orbitals brings, so the crystal may be unstable against one.", "Through its 8 O, Bi shares edges with 8 Bi, and corners with 4 Cr. Through its 4 O, Cr shares corners with 8 Bi.", "The formation energy is relative to rhombohedral Bi, antiferromagnetic bcc Cr and O₂ molecules.", "The relaxed crystal is itself among the listed phases, one built by analogy with a form of Bi₂WO₆.", "No moments survive from a start with parallel spins.", "The band gap is indirect, from Γ to a point near k = (0, 0, 0.55). The least direct gap lies at a point near k = (0, 1, 0.41). Here k is in the reciprocal axes of the conventional cell."]}, "run_times": {"relaxation_and_ground_state": ["The learned potential PET-OMat, first guess at the structure, which DFT may not use (18 atoms): 11 s on 4 vCPUs (AMD EPYC).", "r²SCAN single point, 4 runs (18 atoms): from 15 s (36 k-points) to 29 s (160 k-points) on 4 vCPUs (AMD EPYC), summing to 92 s.", "r²SCAN relaxation, 3 runs (18 atoms, 36 k-points): from 23 s (5 steps) to 38 s (10 steps) on 4 vCPUs (AMD EPYC), summing to 97 s.", "r²SCAN single point with band energies (18 atoms, 36 k-points, bands at 63 k-points): 12 s on 16 vCPUs (AMD EPYC).", "r²SCAN single point with band energies (18 atoms, 36 k-points, bands at 25 k-points): 21 s on 4 vCPUs (AMD EPYC).", "r²SCAN+SOC single point with band energies (18 atoms, 36 k-points, bands at 13 k-points): 25 s on 16 vCPUs (AMD EPYC).", "Together these used 25 vCPU-minutes."]}}